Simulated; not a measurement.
{"formula": "GaSbO4", "space_group": "I4_1md", "property": "band gap", "method": {"name": "HSE06, without phonons or spin–orbit coupling, but for the values that name the coupling", "program": "dft", "known_error": "In our tests on 31 oxides and halides of Zn, Cd, Ga, In, Ge, Sn or Sb, HSE06's gap was nearly always narrower than the measured one, by 0.55 eV on average."}, "notes": ["The change that spin–orbit coupling makes to the gap is from HSE06 made self-consistent with it."], "values": {"band_gap_eV": 2.84, "gap_type": "direct", "valence_top_at": "Γ", "conduction_bottom_at": "Γ", "least_direct_gap_eV": 2.84, "band_gap_with_spin_orbit_eV": 2.84, "least_direct_gap_with_spin_orbit_eV": 2.84}, "structure": {"cell": {"a": 6.509, "c": 6.091}, "sites": [["Ga", "4a", 0, 0, 0], ["Sb", "4a", 0, 0, 0.4858], ["O", "8b", 0, 0.1917, 0.7418], ["O", "8b", 0, 0.1976, 0.2445]], "relaxed_in": "r²SCAN", "starting_structure": "a calculated one from the Open Quantum Materials Database"}, "ground_state": {"method": "r²SCAN", "program": "dft", "energy_above_hull_meV_per_atom": 0, "band_gap_eV": 1.73, "band_gap_with_spin_orbit_eV": 1.73, "magnetic_order": "none"}, "run_times": {"this_property": ["HSE06 single point, 2 runs (12 atoms): 7 s (3×3×3 k-mesh) and 10 s (4×4×4 k-mesh) on 16 vCPUs (AMD EPYC).", "HSE06+SOC single point (12 atoms, 3×3×3 k-mesh): 35 s on 16 vCPUs (AMD EPYC).", "Together these used 14 vCPU-minutes."]}}